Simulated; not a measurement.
{"formula": "K2NaNpF6", "space_group": "P2_1/c", "property": "Bader charges", "method": {"name": "r²SCAN+U (U = 1 eV on Np), with Bader's analysis of the density", "program": "our DFT code", "known_error": "In our tests on over 100 crystals, our DFT code's and VASP's mean charges of an element differed by 0.01 e in the median, and by about 0.3 e at most, in perchlorates, where our DFT code's match a calculation with all the electrons."}, "notes": ["A Bader charge is not an oxidation state: in a salt it's usually smaller, and in an alloy it also counts how the atoms share the space.", "Our own script averages the atoms' charges, and gives any maximum of the density on a bond between two like atoms of a non-metal or metalloid to those atoms.", "The values leave out spin–orbit coupling.", "The remaining notes are on the crystal's structure and ground state.", "The ground state's moments on neptunium are the spins alone, without the orbital moments that spin–orbit coupling brings. The real moments on neptunium, and their order, may be quite different, or they may vanish.", "With spin–orbit coupling a gap in r²SCAN+U is usually too narrow, so it needn't be nearer the real one than the gap without.", "r²SCAN+U can choose the wrong magnetic order, or give one to a crystal that really has none."], "caution": "The crystal's structure or ground state is in some doubt; see the notes after the results.", "structure": {"cell": {"a": 6.149, "b": 6.448, "c": 10.701, "beta": 124.69}, "sites": [["K", "4e", 0.2389, 0.0536, 0.7554], ["Na", "2a", 0, 0, 0], ["Np", "2d", 0.5, 0, 0.5], ["F", "4e", 0.1453, 0.2053, 0.4416], ["F", "4e", 0.2538, 0.7028, 0.4513], ["F", "4e", 0.3507, 0.0467, 0.2493]], "relaxed_in": "r²SCAN+U (U = 1 eV on Np)", "starting_structure": "a calculated one from the Alexandria database"}, "values": {"mean_charges_e": {"K": 0.89, "Na": 0.91, "Np": 2.29, "F": -0.83}, "mean_basin_volumes_Å3": {"K": 19.7, "Na": 8.2, "Np": 19.5, "F": 17.9}}, "ground_state": {"method": "r²SCAN+U", "program": "our DFT code", "energy_above_hull_meV_per_atom": 67, "magnetic_order": "ferromagnetic", "kind_of_order_is_decided_in_this_method": false}, "notes_on_the_results": {"notes": ["The remaining notes are on the crystal's structure and ground state.", "The magnetic order is undecided, since the lowest states are too close to rank with confidence.", "The gap depends on the order: in r²SCAN+U and on the same k-points, another state, with opposed spins and no net moment, has a gap that is 0.08 eV wider."]}, "run_times": {"this_property": ["Our DFT code, r²SCAN+U single point with Bader charges (20 atoms, 120 k-points, spin-polarised): 63 s on 16 vCPUs (Intel Xeon)."]}}